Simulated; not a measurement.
{"material": "amorphous SiO₂/largely crystalline HfO₂ with an oxide layer of 50% Ca and 50% U", "family": "dipole layers between amorphous silica and largely crystalline hafnia", "design": {"dopant": "U", "codopant": "Ca", "share": 50}, "added_cations_1e14_per_cm2": {"Ca": 3.63, "U": 3.63}, "method": "Learned potentials made this structure. NEP89 quenched the two films, and PET-MAD relaxed them, and then, with every mass set to 25 u, melted the middle of the stack at 5000 K, held it at 3200 K for 4.5 ps, cooled it to 1400 K in 9 ps and then to 100 K, and relaxed it. r²SCAN at 500 eV (PAW, Γ point, dipole correction) then relaxed it for up to 12 steps, towards 0.12 eV/Å. Atoms tagged 0 stayed where the potentials put them, and those tagged 2 moved as one body. The undoped stacks' and crystalline oxides' values were calculated beforehand in the DFT code, with the same PAW files. A threshold shift is the vacuum step of a blank, which is the same stack with a layer of HfO₂, less this stack's.", "check_against_measurements": "This method missed its check: for six elements, differences between mean shifts were 0.32 V off, where 0.25 was allowed and predicting no change gives 0.44. That supports a large change's direction, and not its size. The other quantities are unchecked. No measured shift was compared for Ca. No measured shift was compared for U.", "limits": "There is no silicon channel, gate metal or fixed charge, and the layer was put at the interface by hand. The potentials have no explicit long-range electrostatics. PET-MAD's energies favour large dipoles more than r²SCAN's do, so it probably exaggerates differences between layers. The slab's free faces can set its gap. The melt's height is fixed by an assumed volume for each oxide, which the added thickness mostly repeats.", "note": "This is one small glass. Its step scatters from glass to glass by 0.6 to 1.2 V, depending on the layer, so only the mean of many is a prediction. A state's shares are as the DFT code divides it among the atoms, and another division would give other shares.", "zero_of_the_shifts": "The blank only adds HfO₂ to HfO₂, which should shift nothing, yet its vacuum step lies 0.26 ± 0.05 V from that of the stack with no layer, for an unknown cause. So the zero of these shifts is unsure by about that much, and those from the blank were mostly more negative than the measured ones.", "threshold_shift_of_all_cells_V": {"mean": -0.321, "standard_error": 0.074, "cells": 124, "mean_from_the_stack_with_no_layer": -0.041}, "r2SCAN": {"vacuum_step_hafnia_less_silica_eV": -0.478, "slab_gap_eV": 0.811, "highest_filled_state_shares": {"Si": 0.04, "O": 0.93, "Hf": 0.0, "Ca": 0.03, "U": 0.0}, "lowest_empty_state_shares": {"Si": 0.0, "O": 0.11, "Hf": 0.0, "Ca": 0.0, "U": 0.88}, "threshold_shift_V": -1.543, "largest_force_left_eV_per_angstrom": 0.609, "dopants": {"Ca": {"effective_coordination_number": 4.93, "oxygen_bond_angstrom": 2.364, "share_of_its_oxygens_on_Si": 0.68, "share_of_its_oxygens_on_Hf": 0.47}, "U": {"effective_coordination_number": 5.41, "oxygen_bond_angstrom": 2.075, "share_of_its_oxygens_on_Si": 0.21, "share_of_its_oxygens_on_Hf": 0.83}}, "Si_O_Si_bridges": 40, "oxygens_on_one_Si": 15, "O_O_bonds": 0}, "structure_from_the_learned_potentials": {"cell_angstrom": [10.5, 10.5, 29.0], "elements": "Si O O Si O O Si O O O O O O O O O O O Si Si O Si O O O O Si Si O O Si O O Si Si O Si O Si Si O O O O Si Si O O O O O O O Si Si O O O Si Si Si O O Si O O O Si O O O Si O Hf Hf O Hf O O O Hf O O Hf O O O O O O Hf Hf Hf O O O O Hf O Hf Hf O O Hf Hf O O Hf O Hf Hf O Hf O Hf O Hf O O O O O Hf O O Hf O O O Hf O O O O O O O O O O O Hf O Hf Ca Ca O O O O O O U U O U O O O O O O O Ca O U O Ca", "tags": "110110010111001001101111011001000100010100000111100100100011011010001010111222122112212221121211222211121221122221121111221122121121211221221112111111111111111111111111", "positions_angstrom": [[5.019, 9.608, 10.632], [3.547, 6.633, 9.593], [6.627, 9.704, 5.169], [9.009, 0.951, 10.551], [8.363, 3.827, 12.468], [6.718, 4.893, 7.363], [4.509, 2.993, 8.076], [5.897, 2.884, 8.866], [7.6, 8.615, 7.461], [7.869, 9.69, 15.332], [5.268, 5.704, 11.575], [8.844, 10.285, 9.422], [5.556, 5.339, 5.026], [1.045, 4.351, 5.686], [3.812, 9.656, 9.527], [8.348, 3.036, 8.026], [1.243, 9.675, 5.3], [7.473, 4.372, 10.122], [10.105, 0.803, 13.401], [0.204, 8.68, 6.076], [4.948, 8.174, 11.326], [7.111, 9.092, 13.996], [3.696, 0.866, 14.479], [6.175, 10.326, 13.506], [4.457, 6.346, 7.145], [7.65, 1.731, 10.909], [4.071, 6.723, 11.177], [7.862, 9.688, 6.246], [9.864, 2.401, 5.989], [2.733, 2.54, 17.296], [4.021, 10.445, 8.185], [7.293, 3.114, 5.578], [2.915, 6.08, 5.052], [0.921, 2.223, 9.417], [3.371, 5.82, 8.208], [4.822, 3.277, 6.496], [7.117, 3.914, 8.606], [1.137, 0.692, 8.933], [1.555, 5.878, 5.942], [7.308, 3.263, 11.35], [3.652, 4.265, 8.625], [3.831, 10.454, 5.065], [1.917, 5.953, 7.523], [3.85, 1.557, 8.275], [6.113, 4.17, 6.024], [1.674, 2.994, 12.228], [8.246, 7.785, 9.974], [8.944, 1.623, 14.122], [6.371, 9.702, 9.724], [1.891, 1.73, 5.918], [5.171, 9.845, 7.204], [1.925, 2.614, 10.633], [8.015, 0.734, 6.734], [0.844, 2.901, 6.422], [9.761, 4.787, 12.87], [9.223, 9.119, 5.568], [2.683, 10.059, 7.35], [0.941, 3.118, 8.036], [1.005, 9.612, 8.937], [7.749, 9.012, 9.123], [2.395, 0.167, 5.863], [0.921, 1.788, 13.097], [9.706, 4.447, 14.447], [8.362, 2.306, 6.555], [2.021, 7.94, 16.466], [4.749, 7.971, 5.146], [0.517, 7.113, 5.684], [4.431, 6.442, 5.531], [2.972, 6.582, 12.308], [0.293, 8.938, 7.683], [1.101, 8.804, 10.229], [5.069, 9.499, 5.605], [5.898, 3.069, 12.085], [6.186, 2.159, 19.914], [8.922, 7.655, 18.536], [3.662, 9.099, 22.155], [4.779, 7.35, 22.444], [6.144, 0.347, 23.916], [10.315, 7.465, 20.313], [3.66, 5.604, 22.156], [4.777, 0.349, 22.441], [7.459, 7.226, 19.851], [7.446, 3.911, 20.093], [7.442, 9.093, 23.545], [3.662, 2.101, 22.154], [5.856, 0.382, 17.028], [8.912, 5.596, 22.156], [6.188, 2.093, 21.958], [8.587, 0.343, 23.966], [10.16, 3.855, 20.332], [0.686, 9.467, 16.212], [2.194, 9.097, 23.548], [1.011, 5.665, 19.724], [3.338, 3.851, 23.968], [10.392, 2.632, 18.176], [0.236, 10.095, 14.308], [8.586, 3.842, 23.965], [4.776, 3.852, 22.442], [8.591, 7.345, 23.972], [7.439, 2.092, 23.542], [3.642, 0.654, 17.862], [4.836, 2.224, 18.458], [2.255, 0.533, 19.394], [2.191, 2.1, 23.544], [6.618, 6.631, 16.112], [0.895, 3.85, 23.918], [8.913, 9.093, 22.155], [1.121, 9.174, 19.854], [2.116, 0.169, 16.56], [10.031, 7.345, 22.447], [10.027, 3.844, 22.442], [0.942, 9.088, 21.964], [7.442, 5.594, 23.545], [2.22, 7.442, 19.47], [5.916, 8.848, 19.474], [3.343, 7.352, 23.974], [0.882, 2.074, 19.846], [6.281, 7.797, 14.542], [8.067, 8.631, 12.818], [5.377, 0.275, 20.217], [6.19, 9.091, 21.96], [6.15, 7.345, 23.918], [7.942, 3.421, 14.692], [2.139, 3.742, 20.008], [6.145, 3.848, 23.916], [2.191, 5.6, 23.548], [10.374, 0.332, 20.347], [0.938, 2.093, 21.96], [4.931, 3.849, 20.35], [3.531, 3.832, 18.612], [6.189, 5.595, 21.96], [7.316, 5.136, 17.953], [0.939, 5.594, 21.962], [9.929, 5.698, 18.471], [4.313, 6.356, 15.951], [3.337, 0.351, 23.966], [8.911, 2.092, 22.152], [5.757, 7.63, 17.727], [0.9, 7.344, 23.923], [0.896, 0.349, 23.917], [7.781, 1.755, 18.782], [6.212, 5.618, 19.784], [4.952, 7.274, 20.336], [10.027, 0.344, 22.442], [1.959, 2.099, 15.262], [7.23, 6.781, 11.722], [9.689, 0.267, 11.882], [2.209, 5.382, 18.011], [9.652, 0.368, 16.822], [8.226, 2.902, 16.574], [7.716, 9.411, 18.543], [4.715, 5.43, 18.386], [3.513, 7.118, 17.597], [7.754, 0.479, 16.919], [9.409, 6.217, 12.332], [8.784, 3.794, 18.431], [9.95, 2.184, 10.072], [4.02, 9.213, 18.379], [0.089, 8.888, 18.148], [0.624, 4.218, 12.201], [4.648, 0.423, 11.49], [3.03, 3.228, 13.094], [6.107, 2.362, 14.663], [4.275, 5.31, 13.592], [6.761, 5.022, 14.92], [4.991, 1.515, 13.256], [8.418, 7.283, 16.683], [10.013, 8.248, 11.711]]}, "structure_after_r2SCAN": {"cell_angstrom": [10.5, 10.5, 29.0], "elements": "Si O O Si O O Si O O O O O O O O O O O Si Si O Si O O O O Si Si O O Si O O Si Si O Si O Si Si O O O O Si Si O O O O O O O Si Si O O O Si Si Si O O Si O O O Si O O O Si O Hf Hf O Hf O O O Hf O O Hf O O O O O O Hf Hf Hf O O O O Hf O Hf Hf O O Hf Hf O O Hf O Hf Hf O Hf O Hf O Hf O O O O O Hf O O Hf O O O Hf O O O O O O O O O O O Hf O Hf Ca Ca O O O O O O U U O U O O O O O O O Ca O U O Ca", "tags": "110110010111001001101111011001000100010100000111100100100011011010001010111222122112212221121211222211121221122221121111221122121121211221221112111111111111111111111111", "positions_angstrom": [[5.06, 9.559, 10.652], [3.53, 6.679, 9.557], [6.627, 9.704, 5.169], [8.978, 0.924, 10.39], [8.687, 3.689, 12.282], [6.718, 4.893, 7.363], [4.509, 2.993, 8.076], [5.893, 2.893, 8.873], [7.6, 8.615, 7.461], [7.766, 9.448, 14.984], [5.376, 5.723, 11.325], [8.786, 10.264, 9.286], [5.556, 5.339, 5.026], [1.045, 4.351, 5.686], [3.842, 9.753, 9.58], [8.348, 3.036, 8.026], [1.243, 9.675, 5.3], [7.483, 4.327, 10.143], [10.248, 0.558, 13.138], [0.204, 8.68, 6.076], [4.733, 8.206, 11.422], [6.962, 8.856, 13.695], [3.841, 1.175, 15.078], [5.66, 9.866, 13.667], [4.457, 6.346, 7.145], [7.617, 1.673, 10.811], [4.073, 6.676, 11.128], [7.862, 9.688, 6.246], [9.864, 2.401, 5.989], [2.415, 2.108, 17.453], [4.021, 10.445, 8.185], [7.293, 3.114, 5.578], [2.915, 6.08, 5.052], [0.899, 2.202, 9.385], [3.371, 5.82, 8.208], [4.822, 3.277, 6.496], [7.117, 3.914, 8.606], [1.109, 0.673, 8.903], [1.555, 5.878, 5.942], [7.43, 3.189, 11.35], [3.652, 4.265, 8.625], [3.831, 10.454, 5.065], [1.917, 5.953, 7.523], [3.85, 1.557, 8.275], [6.113, 4.17, 6.024], [1.843, 2.769, 12.226], [8.394, 7.695, 9.88], [9.198, 1.443, 13.947], [6.383, 9.48, 9.73], [1.891, 1.73, 5.918], [5.171, 9.845, 7.204], [1.913, 2.544, 10.594], [8.015, 0.734, 6.734], [0.844, 2.901, 6.422], [9.948, 4.685, 12.926], [9.223, 9.119, 5.568], [2.683, 10.059, 7.35], [0.941, 3.118, 8.036], [1.023, 9.593, 8.925], [7.793, 8.92, 9.097], [2.395, 0.167, 5.863], [1.148, 1.482, 13.034], [9.653, 4.244, 14.459], [8.362, 2.306, 6.555], [2.034, 7.583, 15.88], [4.749, 7.971, 5.146], [0.517, 7.113, 5.684], [4.431, 6.442, 5.531], [3.029, 6.263, 12.24], [0.293, 8.938, 7.683], [1.187, 8.78, 10.209], [5.069, 9.499, 5.605], [6.301, 3.034, 12.507], [6.171, 1.906, 19.301], [8.975, 7.239, 18.033], [3.695, 8.877, 21.562], [4.813, 7.129, 21.851], [6.178, 0.126, 23.323], [10.355, 7.165, 19.752], [3.694, 5.382, 21.562], [4.81, 0.128, 21.848], [7.509, 7.103, 19.435], [7.43, 3.702, 19.468], [7.476, 8.871, 22.952], [3.695, 1.88, 21.56], [5.964, -0.044, 16.946], [8.946, 5.375, 21.563], [6.222, 1.872, 21.365], [8.62, 0.122, 23.373], [10.162, 3.558, 19.721], [0.65, 8.987, 15.739], [2.228, 8.876, 22.955], [1.149, 5.484, 19.193], [3.371, 3.63, 23.375], [10.474, 2.33, 17.558], [0.188, 9.646, 13.802], [8.62, 3.62, 23.372], [4.81, 3.631, 21.848], [8.625, 7.124, 23.379], [7.473, 1.871, 22.949], [3.69, 0.399, 17.231], [4.902, 2.074, 17.742], [2.387, 0.106, 18.948], [2.225, 1.878, 22.95], [6.822, 6.388, 15.764], [0.929, 3.628, 23.324], [8.947, 8.871, 21.562], [1.157, 8.988, 19.3], [1.953, -0.175, 16.148], [10.064, 7.123, 21.854], [10.06, 3.623, 21.849], [0.976, 8.867, 21.371], [7.476, 5.372, 22.952], [2.289, 7.207, 18.909], [6.051, 8.684, 18.928], [3.377, 7.13, 23.381], [1.134, 1.806, 19.177], [6.516, 7.325, 13.985], [7.831, 8.815, 12.376], [5.345, 0.073, 19.65], [6.224, 8.87, 21.367], [6.183, 7.124, 23.325], [7.871, 3.136, 14.31], [2.194, 3.625, 19.575], [6.179, 3.626, 23.323], [2.225, 5.379, 22.954], [10.465, 0.146, 19.719], [0.972, 1.872, 21.367], [4.961, 3.619, 19.772], [3.628, 3.637, 18.175], [6.223, 5.374, 21.366], [7.61, 5.289, 17.55], [0.973, 5.372, 21.369], [10.132, 5.396, 17.881], [4.425, 6.301, 15.436], [3.371, 0.13, 23.373], [8.945, 1.871, 21.559], [5.946, 7.446, 17.246], [0.934, 7.123, 23.33], [0.93, 0.128, 23.324], [7.912, 1.472, 18.413], [6.277, 5.497, 19.218], [4.976, 7.094, 19.704], [10.061, 0.122, 21.849], [1.066, 1.883, 15.646], [7.363, 6.66, 11.606], [9.773, 0.207, 11.616], [2.361, 5.117, 17.453], [9.729, 0.124, 16.304], [8.173, 2.751, 16.27], [7.931, 9.158, 18.089], [4.904, 5.149, 17.739], [3.591, 6.907, 17.082], [7.833, 0.219, 16.575], [9.595, 6.132, 12.398], [8.904, 3.554, 18.036], [9.905, 2.186, 9.972], [3.999, 8.933, 17.681], [0.106, 8.534, 17.638], [0.868, 4.038, 12.456], [4.922, 0.446, 11.527], [3.325, 2.884, 12.881], [6.447, 1.614, 14.664], [4.527, 5.054, 13.361], [6.684, 4.653, 14.746], [4.945, 1.244, 13.446], [8.636, 7.172, 16.062], [10.054, 8.226, 11.664]]}, "run_times": ["melt and quench of 2 cells with the learned potential PET-MAD, 64 runs (168 atoms): 3,967 to 7,503 s each on 4 vCPUs (AMD EPYC).", "r²SCAN relaxation, 128 runs (168 atoms): 435 to 2,648 s each on 16 vCPUs (AMD EPYC, Intel Xeon).", "HSE06 single point, 4 runs (168 atoms): 721 to 2,052 s each on 16 vCPUs (AMD EPYC, Intel Xeon)."]}